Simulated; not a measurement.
{"formula": "CdAlSbS", "space_group": "R3m", "property": "point defect", "of": {"defect": "Al vacancy"}, "method": {"name": "HSE06 supercell at one k-point, with the atoms held where r²SCAN+rVV10 left them after a search in PBEsol, and corrected for its size", "program": "VASP 6.6.1, with our DFT code for the band gap and the permittivities, and pydefect 0.10.1 for the correction"}, "notes": ["Charges from +1 to −3 were calculated, in a supercell of 48 atoms whose images lie 11.2 Å apart. There, at one mean-value k-point, away from Γ, VASP relaxed 21 defect structures with PBEsol, and then, with r²SCAN+rVV10, the best at each charge that the defect held. A relaxation stops, often at its first step in the second functional, once it is predicted to gain under 4 meV more in the first or 8 meV in the second, and that gain is counted. One that runs out of steps may have up to 50 meV left. The size correction (after Kumagai and Oba) uses a static permittivity of 10.4 to 10.7 by axis.", "The remaining notes are on the crystal's structure and ground state.", "Without spin–orbit coupling, a narrow gap in r²SCAN+rVV10 of a compound of Sb, Te, Hg or Tl can be too wide as well as too narrow.", "With spin–orbit coupling a gap in r²SCAN+rVV10 is usually too narrow, so it needn't be nearer the real one than the gap without."], "caution": "Some of these results are doubtful; see the notes after them.", "structure": {"cell": {"a": 4.267, "c": 20.548}, "sites": [["Cd", "3a", 0, 0, 0], ["Al", "3a", 0, 0, 0.4883], ["Sb", "3a", 0, 0, 0.8657], ["S", "3a", 0, 0, 0.3769]], "relaxed_in": "r²SCAN+rVV10", "starting_structure": "a calculated one, made by putting other elements into a structure from the Materials Project or the Crystallography Open Database and relaxing it with the learned potential PET-OMat"}, "values": {"host_band_gap_eV": 1.05, "stable_charges": [1, -1, -2], "further_charges_may_be_stable": true, "transition_levels": [{"charges": "+1/-1", "above_valence_band_eV": 0.37, "below_conduction_band_eV": 0.68}, {"charges": "-1/-2", "above_valence_band_eV": 0.94, "below_conduction_band_eV": 0.1}]}, "ground_state": {"method": "r²SCAN+rVV10", "program": "our DFT code", "energy_above_hull_meV_per_atom": 36, "magnetic_order": "none"}, "notes_on_the_results": {"notes": ["VASP then ran HSE06 on four of the defect's structures and on the perfect cell, with the atoms held. Those are the states that were stable in r²SCAN or might become so, and the hybrid hasn't tested any other charge. The valence-band top is the perfect cell's highest level, moved by r²SCAN's step from its k-point to the true top, and the gap of 1.0 eV is HSE06's by our DFT code. These values leave out spin–orbit coupling, which narrows the ground state's gap by 0.20 eV.", "As the Fermi level rises through the gap, the defect's charge goes from +1 to −1, then −2. (+1/−1) lies 0.37 eV above the valence-band top and 0.68 eV below the conduction-band bottom. It takes more than one electron at once (negative U), and there the charge 0 lies 0.32 eV higher by a hydrogen-like estimate. (−1/−2) lies 0.94 eV above the valence-band top and 0.10 eV below the conduction-band bottom.", "Counting from the valence-band top, the study from r²SCAN+rVV10's energies, in the same gap, has (+1/−1) at 0.18 eV; (−1/−2) at 0.95 eV.", "At a charge of −2, with one unpaired electron and 47% of the atoms' spin on one Sb, its nearest S (at first 2.29 Å away) moves about 0.1 Å inwards, and its 3 nearest Sb (at first 2.62 Å away) move about 0.4 Å inwards. At a charge of −1, its nearest S (at first 2.29 Å away) moves about 0.1 Å inwards, and its 3 nearest Sb (at first 2.62 Å away) move about 0.4 Å inwards. At a charge of +1, one Sb atom nearby moves 2.2 Å, into the empty site, and then has 1 S at 2.51 Å and 2 Sb at 2.85 Å.", "At a charge of 0 and −1 at least one starting structure didn't settle, or rearranged the whole cell, and is left out. At a charge of −1 or above, the vacancy's holes can bond the anions around it in many ways. So further starting structures brought those anions together, or moved one towards the empty site. The most promising new structures, if any, were also relaxed in r²SCAN+rVV10, and count where it finds them clearly lower. A still lower one isn't ruled out. That near the conduction-band bottom, and at so high a charge, (−1/−2) may not lie in the gap at all, given the error of the correction for the cell's size.", "At a charge of +1 it has in effect become Sb on Al's site beside a vacancy of Sb. No barrier to that change was calculated, so a plain vacancy may persist, with other levels. Only the nearest neighbours are listed, so longer bonds may be left out.", "The closed shell at a charge of −3 didn't come out stable, but may be, since in r²SCAN the size correction and the valence-band top's move to HSE06's come to over two thirds of its level's height."], "on_the_method": {"known_error": "This sort of defect wasn't checked systematically, but donors' levels deeper than 0.1 eV were 0.3 eV from measured ones on average, and anion vacancies' 0.5 eV."}}, "run_times": {"this_property": ["Our DFT code, r²SCAN single point, 2 runs (4 atoms): 5 s (108 k-points) and 8 s (392 k-points) on 4 vCPUs.", "Our DFT code, r²SCAN single point with band energies, 4 runs (4 atoms, 242 k-points): from 4 s (bands at 12 k-points) to 12 s (bands at 150 k-points) on 4 vCPUs, summing to 28 s.", "Our DFT code, HSE06 single point with band energies (4 atoms, 196 k-points, bands at 1 k-point): 20 s on 16 vCPUs (AMD EPYC 9R45).", "Our DFT code, r²SCAN single point with band energies (4 atoms, 196 k-points, bands at 4 k-points): 3 s on 4 vCPUs (Intel Xeon 6975P-C).", "Our DFT code, r²SCAN DFPT Γ-point phonons, permittivity and Born charges with their ground state (4 atoms, 392 k-points, further k-points of its own for the field's response): 3.9 min on 4 vCPUs (Intel Xeon Platinum 8259CL).", "pydefect, finite-size charge corrections, 28 runs: 2 to 3 s each on 4 vCPUs (AMD EPYC), summing to 65 s.", "Its runs, timed or not, include those on the perfect crystal, and the semilocal search for the defect's structures."]}}